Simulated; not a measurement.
{"step": "Mo(CH3)Cl2* → Mo(CH3)Cl* + Cl*", "face": "Mo(110)", "about": "Part of a network of reactions for the thermal atomic layer deposition of Mo on itself. The slab was cut from the crystal at rev-vdW-DF2's lattice (a = 3.149 Å), and is 6.7 Å thick, with its lowest 50% of atoms held. In rev-vdW-DF2's tests of this slab with Cl, CO and an adatom, a finer k-mesh than the energies' moved an energy of adsorption by up to 0.03 eV (1.5%), a wider cell (where the site was the same) by 0.02 eV (0.8%), and more held layers by 0.02 eV (0.9%), where the percentages are of those energies' mean size. ", "method": "Plane-wave PAW DFT in our DFT code. rev-vdW-DF2 made the structures and vibrations, from starts that learned potentials proposed, and r²SCAN+rVV10, optB88-vdW and RPBE are single points on those structures. optB88-vdW is close kin to rev-vdW-DF2, so their agreement shows little, and RPBE has no dispersion, so it binds large fragments too weakly. A star marks what is adsorbed. Each fragment is alone in its cell on a clean face, where a film that grows is crowded and rough. Energies are electronic, with no zero-point energy unless they say so. The slab is Mo64, with its lowest 32 atoms held, in a cell of 1.12 nm² by 25 Å, with a dipole correction. Its k-mesh is 2×2 shifted for structures and 3×3 for energies, which are extrapolated from a Gaussian smearing of 0.2 eV. Each energy had a search for lower electronic states. rev-vdW-DF2's also tested for a magnet, and the other methods have spin only where it found one. Wavenumbers are with the slab held still, so by the reduced mass the stretch of a bond to one of its atoms is too low, by up to about half where that atom is much the lighter. Reactants and products are each at their lowest found, and apart, from runs that aren't among those timed here. Atoms count as bonded within 1.22 times the sum of their covalent radii plus 0.1 Å, and hollows of different stacking aren't told apart.", "search": "The learned potential PET-MAD began 18 scans and 40 guesses with the bonds half made, and refined the lowest, which it also tried at 24 other places. Another learned potential climbed from 32 copies of the lowest tops. DFT tried 3 of the lowest paths, and a lower one may exist. Moves between sites and conformers are taken to be faster than the step. One calculator jumped between all these structures, which is the likely cause of any warning on its trajectory's energy.", "known_errors": ["Against 15 barriers of small molecules on Ru, Rh, Ir and NiAl, derived from measurements (three are those of functionals that match molecular beams, one of them RPBE), the mean absolute error was 0.41 eV (46% of the mean size) in rev-vdW-DF2, 0.50 (55%) in r²SCAN+rVV10, 0.35 (39%) in optB88-vdW and 0.16 (18%) in RPBE. On average rev-vdW-DF2 put the 7 from the gas 0.56 eV (77%) too low, the 5 splittings on the surface 0.29 eV (31%) too low and the 3 recombinations 0.28 eV (22%) too high. In rev-vdW-DF2, 29 differences between them of over 0.2 eV (0.87 on average) were 58% off, and 86% had the right sign. So rev-vdW-DF2 missed our pass mark (0.2 eV and 25%, with differences under 50% off and 85% right in sign). RPBE met it. Trends between faces are barely tested. No measured case had a halogen, a precursor or a large ligand, or was on Mo or a silicide.", "In all 26 whole reactions that were checked against tabulated enthalpies (of metal halides, carbonyls and RuO₄), all four methods put the way from the gaseous precursor to the film too far uphill, by a mean 1.6 to 1.9 eV a molecule (47% to 57% of the mean size). Their spread doesn't show this error, and how it's shared among the steps is unknown.", "A random 162 steps were searched again on PET-MAD alone, about three times as hard and from another seed. In rev-vdW-DF2 its top was over 0.1 eV lower (about 14% of a typical barrier) in 24, and that much higher in 11. Only 10 of the lower ones were converged saddles that lead to the products, and those were at most 0.5 eV lower.", "As a test of the program alone, VASP made r²SCAN+rVV10 single points on the same structures for 1099 steps of smaller fragments without spin. Its barriers differed from our DFT code's by a mean 0.004 eV (0.6% of their mean size), and by at most 0.03."], "outcome": "The top is a saddle that was converged on DFT's forces, with a negative curvature along its mode. DFT relaxations from its two sides gave the structures before and after it. Those could stop at 0.05 eV/Å, so either may be a shelf and no true minimum.", "top_above_the_reactants_eV": {"rev-vdW-DF2": 0.12, "r²SCAN+rVV10": 0.14, "optB88-vdW": 0.09, "RPBE": -0.03, "range": "0.17 eV, of values near zero (0.05 eV without RPBE)"}, "reaction_energy_eV": {"rev-vdW-DF2": -0.82, "r²SCAN+rVV10": -0.79, "optB88-vdW": -0.86, "RPBE": -1.09, "range": "0.30 eV, 34% of their mean size (0.07 eV without RPBE)", "signs": "agree"}, "rates": {"about": "By transition-state theory, at kT/h over the highest in free energy of the top and the two sides, with no tunnelling, diffusion or count of equivalent paths. Where two fragments meet, a constant is per site, and is to be multiplied by both coverages. The adsorbate's atoms vibrate harmonically on a rigid slab, with imaginary modes and those under 50 cm⁻¹ raised to that, which understates the entropy of what is loosely bound.", "°C": [200, 300, 400], "forward": {"rev-vdW-DF2_zero_point_change_to_the_top_eV": -0.01, "rev-vdW-DF2_prefactor_over_the_top_at_300_°C_per_s": "8.6e+12", "log10_rate_constant_per_s": {"rev-vdW-DF2": [11.7, 11.9, 12.1], "r²SCAN+rVV10": [11.5, 11.7, 11.9], "optB88-vdW": [12.0, 12.2, 12.3], "RPBE": [13.0, 13.1, 13.1], "range": [1.5, 1.4, 1.2], "range_without_RPBE": [0.5, 0.5, 0.4]}}, "backward": {"rev-vdW-DF2_zero_point_change_to_the_top_eV": -0.01, "rev-vdW-DF2_prefactor_over_the_top_at_300_°C_per_s": "9.3e+12", "log10_rate_constant_per_s": {"rev-vdW-DF2": [3.0, 4.8, 6.0], "r²SCAN+rVV10": [3.2, 4.9, 6.1], "optB88-vdW": [3.0, 4.7, 6.0], "RPBE": [1.5, 3.6, 5.1], "range": [1.7, 1.3, 1.0], "range_without_RPBE": [0.2, 0.2, 0.1]}}}, "in_rev-vdW-DF2": {"apart": {"Mo(CH3)Cl2*": "Mo to 3 Mo; C to 2 Mo; H to 1 Mo; Cl to 2 Mo; Cl to 3 Mo", "Mo(CH3)Cl*": "Mo to 4 Mo; C to 1 Mo; H to 1 Mo; Cl to 1 Mo", "Cl*": "Cl to 3 Mo"}, "along_the_path": {"before": {"eV_against_the_top_on_the_structures_mesh": -0.01, "parting_Mo1–Cl7_Å": 2.69, "bonded": "Mo to 4 Mo; C to 1 Mo; H to 1 Mo; Cl to 2 Mo; Cl to 3 Mo"}, "top": {"eV_against_the_top_on_the_structures_mesh": 0.0, "parting_Mo1–Cl7_Å": 2.89, "bonded": "Mo to 4 Mo; C to 1 Mo; H to 1 Mo; Cl to 2 Mo; Cl to 3 Mo"}, "after": {"eV_against_the_top_on_the_structures_mesh": -0.25, "parting_Mo1–Cl7_Å": 3.45, "bonded": "Mo to 4 Mo; C to 2 Mo; H to 1 Mo (×2); Cl to 1 Mo; Cl to 3 Mo"}}, "at_the_top": {"bonds_to_the_slab_Å": {"Mo1–Mo(s)": [2.43, 2.55, 2.58, 3.4], "C2–Mo(s)": [2.44], "H3–Mo(s)": [2.16], "Cl6–Mo(s)": [2.52, 2.78], "Cl7–Mo(s)": [2.52, 2.64, 2.66]}, "own_bonds_Å": {"Mo1–C2": 2.17, "C2–H3": 1.14, "C2–H4": 1.1, "C2–H5": 1.11, "Mo1–Cl6": 2.63, "Mo1–Cl7": 2.89}, "bader_charge_e": -1.16, "bader_charges_e": {"Mo1": 0.52, "C2": -0.46, "H3": -0.03, "H4": 0.02, "H5": 0.02, "Cl6": -0.61, "Cl7": -0.62}, "work_function_eV": {"clean": 4.84, "with_it": 4.31}, "d_band_centre_of_the_bonded_atoms_when_clean_eV": -0.21, "largest_move_of_a_slab_atom_Å": 0.2, "wavenumbers_cm-1": "33i 62 86 94 113 123 149 210 213 226 251 315 460 589 613 1203 1274 1369 2510 2896 2969", "structure_Å": "Mo1 0.00 0.00 1.95; C2 -1.79 -1.02 2.62; H3 -2.57 -1.60 2.02; H4 -2.39 -0.28 3.17; H5 -1.38 -1.78 3.30; Cl6 2.31 -1.18 2.36; Cl7 1.85 2.22 1.98; Mo(s) 1.21 -1.25 0.09; Mo(s) 0.25 1.46 0.02; Mo(s) -1.49 -1.16 0.19; Mo(s) -2.42 1.41 0.04; Mo(s) 3.91 -1.21 0.09; Mo(s) 3.13 1.38 -0.02; Mo(s) 2.05 4.00 0.01"}}, "run_times": ["a search for a fragment's poses with the learned potential PET-MAD (71 atoms): 358 s on 16 vCPUs (Intel Xeon).", "a search for a step's saddles with the learned potential PET-MAD (71 atoms): 309 s on 16 vCPUs (AMD EPYC).", "rev-vdW-DF2 search for a saddle and its ends in our DFT code, with the learned potential PET-MAD choosing the steps (71 atoms): 2,507 s on 16 vCPUs (Intel Xeon).", "rev-vdW-DF2 relaxation of a slab in our DFT code (64 atoms): 29 s on 16 vCPUs (AMD EPYC).", "rev-vdW-DF2 single point on a slab in our DFT code, with a search for lower electronic states, 3 runs (64 to 71 atoms): 20 to 465 s each on 16 vCPUs (AMD EPYC, Intel Xeon).", "r²SCAN+rVV10 single point on a slab in our DFT code, with a search for lower electronic states, 2 runs (64 to 71 atoms): 166 to 191 s each on 16 vCPUs (AMD EPYC).", "optB88-vdW single point on a slab in our DFT code, with a search for lower electronic states, 2 runs (64 to 71 atoms): 41 to 61 s each on 16 vCPUs (AMD EPYC, Intel Xeon).", "RPBE single point on a slab in our DFT code, with a search for lower electronic states, 2 runs (64 to 71 atoms): 45 to 71 s each on 16 vCPUs (AMD EPYC).", "searches for saddles and their ends with a learned potential, and not DFT (71 atoms): 10 s on one shared H100.", "rev-vdW-DF2 force constants of an adsorbate by finite differences in our DFT code, 2 runs (71 atoms): 516 to 739 s each on 16 vCPUs (Intel Xeon)."]}